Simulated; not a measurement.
{"formula": "Sr4PSe2Cl", "space_group": "I4/mmm", "property": "band gap", "method": {"name": "HSE06, without phonons or spin–orbit coupling, but for the values that name the coupling", "program": "dft", "known_error": "In our tests on 150 semiconductors to which it gave 1 to 4 eV, HSE06 missed the measured gap by 0.3 eV on average, and was up to about 1 eV too narrow in ionic ones."}, "notes": ["Coordinates of k are in the reciprocal axes of the conventional cell."], "values": {"band_gap_eV": 2.0, "gap_type": "indirect, but nearly direct", "valence_top_at": "zone-boundary point k = (0, 0, 1)", "conduction_bottom_at": "Γ", "least_direct_gap_eV": 2.03, "least_direct_gap_at": "zone-boundary point k = (0, 0, 1)", "band_gap_with_spin_orbit_eV": 2.0}, "structure": {"cell": {"a": 6.167, "c": 12.54}, "sites": [["Sr", "4c", 0, 0.5, 0], ["Sr", "4e", 0, 0, 0.2345], ["P", "2a", 0, 0, 0], ["Se", "4d", 0, 0.5, 0.25], ["Cl", "2b", 0, 0, 0.5]], "relaxed_in": "r²SCAN+rVV10", "starting_structure": "a calculated one from the Alexandria database"}, "ground_state": {"method": "r²SCAN+rVV10", "program": "dft", "energy_above_hull_meV_per_atom": 4, "band_gap_eV": 1.55, "magnetic_order": "none"}, "notes_on_the_results": {"notes": ["Spin–orbit coupling doesn't change the gap in r²SCAN on this structure, and so is taken not to change HSE06's."]}, "run_times": {"this_property": ["HSE06 single point with band energies (8 atoms, 75 k-points, bands at 3 k-points): 27 s on 16 vCPUs (Intel Xeon).", "r²SCAN single point, 2 runs (8 atoms): 7 s (144 k-points) and 8 s (36 k-points) on 4 vCPUs.", "r²SCAN single point with band energies, 2 runs (8 atoms, 36 k-points): 7 s (bands at 19 k-points) and 9 s (bands at 49 k-points) on 4 vCPUs (AMD EPYC).", "r²SCAN+SOC single point with band energies (8 atoms, 36 k-points, with a search for the band edges over many further k-points): 5 s on 16 vCPUs (AMD EPYC).", "Together these used 11 vCPU-minutes.", "Of these, the runs added for a study of the band edges with spin–orbit coupling (methods run: r²SCAN, r²SCAN+SOC) used 3.4 vCPU-minutes.", "A calculation may also rest on runs that weren't added for it."]}}